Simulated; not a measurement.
{"series": "Core levels after adsorption of WF6 on monoclinic ZrO₂(-111)", "what_changes": "how the surface is ended", "about": "These values are gathered from the members' own records, and the series may have further members that aren't given here. A pair of members is compared in the methods that have both. The methods disagree on it if two put it in opposite orders, each by more than any stated margin, and it's otherwise too close to tell if one is within that margin. Signs are counted likewise. A percentage is null where the mean size is within the margin. Agreement between methods doesn't show that they're right.", "quantities": [{"quantity": "W 4f7/2 binding energy from the clean face's vacuum level, in eV", "methods_and_checks": ["Plane-wave PAW DFT in VASP 6.6.1, as the difference of total energies with and without a core hole, corrected on a surface for the hole's periodic images. Each functional takes the same structure, which r²SCAN+rVV10 in our DFT code relaxed, mostly from a learned potential's proposal. Each element's binding energies are tied to one measured line, so the functionals' agreement on their size shows little, and it's their changes between members that test them. The runs have a frozen core, and on our test molecules r²SCAN's 2p shifts of Al, Si, P and S were on average 6 to 7% larger than all-electron PySCF's, by up to 0.6 eV, and some metals' were off by as large a share or more. A small shift whose initial- and final-state parts nearly cancel can be off by a larger one. A member with unlike atoms of an element gives the sort that its note names. Unless the quantity names an element, that atom can be of another element from one member to the next, as the one that binds comes first. Outside metals each face has its own zero, its vacuum level, so a change of binding energy between faces includes that of their potentials, and spectra wouldn't show it as it stands. Members can differ in their site and coverage, and their own records have the known errors."], "members": [{"member": "bare monoclinic ZrO₂(-111)", "note": "4f7/2 of W in WF6, bonded to 6 F, and to O of the surface; its own record has a doubt; its sort is unchecked against measurements. Its energy was slow to settle, probably as electrons drifted into a level that the hole pulls down, so every functional's value may include some or all of that transfer.", "r²SCAN": 42.68, "HSE06": 43.38, "PBEsol": 42.07}, {"member": "hydroxylated monoclinic ZrO₂(-111), with 4.5 bridging OH per nm²", "note": "4f7/2 of W in WF6, bonded to 6 F, and to 2 O of the surface; its own record has a doubt; its sort is unchecked against measurements. Its energy was slow to settle, probably as electrons drifted into a level that the hole pulls down, so every functional's value may include some or all of that transfer.", "r²SCAN": 42.01, "HSE06": 42.58, "PBEsol": 41.46}], "agreement": {"margin": 0.1, "all methods": {"on_each_member's_sign": {"agree": 2, "disagree": 0}, "on_each_pair's_order": {"agree": 1, "disagree": 0}}, "HSE06 against r²SCAN": {"on_each_member's_sign": {"agree": 2, "disagree": 0}, "on_each_pair's_order": {"agree": 1, "disagree": 0}, "mean_difference": 0.635, "mean_absolute_difference_as_percent_of_the_mean_size": 1.5, "mean_absolute_difference_in_changes_between_members_as_percent_of_their_mean_size": 19.4}, "PBEsol against r²SCAN": {"on_each_member's_sign": {"agree": 2, "disagree": 0}, "on_each_pair's_order": {"agree": 1, "disagree": 0}, "mean_difference": -0.58, "mean_absolute_difference_as_percent_of_the_mean_size": 1.4, "mean_absolute_difference_in_changes_between_members_as_percent_of_their_mean_size": 9.0}}}, {"quantity": "shift from free WF6's W bonded to 6 F, in eV", "methods_and_checks": ["Plane-wave PAW DFT in VASP 6.6.1, as the difference of total energies with and without a core hole, corrected on a surface for the hole's periodic images. Each functional takes the same structure, which r²SCAN+rVV10 in our DFT code relaxed, mostly from a learned potential's proposal. Each element's binding energies are tied to one measured line, so the functionals' agreement on their size shows little, and it's their changes between members that test them. The runs have a frozen core, and on our test molecules r²SCAN's 2p shifts of Al, Si, P and S were on average 6 to 7% larger than all-electron PySCF's, by up to 0.6 eV, and some metals' were off by as large a share or more. A small shift whose initial- and final-state parts nearly cancel can be off by a larger one. A member with unlike atoms of an element gives the sort that its note names. Unless the quantity names an element, that atom can be of another element from one member to the next, as the one that binds comes first. Outside metals each face has its own zero, its vacuum level, so a change of binding energy between faces includes that of their potentials, and spectra wouldn't show it as it stands. Members can differ in their site and coverage, and their own records have the known errors."], "members": [{"member": "bare monoclinic ZrO₂(-111)", "note": "4f7/2 of W in WF6, bonded to 6 F, and to O of the surface; counted from free WF6's W bonded to 6 F; its own record has a doubt; its sort is unchecked against measurements. Its energy was slow to settle, probably as electrons drifted into a level that the hole pulls down, so every functional's value may include some or all of that transfer.", "r²SCAN": -3.19, "HSE06": -3.07, "PBEsol": -3.11}, {"member": "hydroxylated monoclinic ZrO₂(-111), with 4.5 bridging OH per nm²", "note": "4f7/2 of W in WF6, bonded to 6 F, and to 2 O of the surface; counted from free WF6's W bonded to 6 F; its own record has a doubt; its sort is unchecked against measurements. Its energy was slow to settle, probably as electrons drifted into a level that the hole pulls down, so every functional's value may include some or all of that transfer.", "r²SCAN": -3.86, "HSE06": -3.86, "PBEsol": -3.72}], "agreement": {"margin": 0.1, "all methods": {"on_each_member's_sign": {"agree": 2, "disagree": 0}, "on_each_pair's_order": {"agree": 1, "disagree": 0}}, "HSE06 against r²SCAN": {"on_each_member's_sign": {"agree": 2, "disagree": 0}, "on_each_pair's_order": {"agree": 1, "disagree": 0}, "mean_difference": 0.06, "mean_absolute_difference_as_percent_of_the_mean_size": 1.7, "mean_absolute_difference_in_changes_between_members_as_percent_of_their_mean_size": 17.9}, "PBEsol against r²SCAN": {"on_each_member's_sign": {"agree": 2, "disagree": 0}, "on_each_pair's_order": {"agree": 1, "disagree": 0}, "mean_difference": 0.11, "mean_absolute_difference_as_percent_of_the_mean_size": 3.1, "mean_absolute_difference_in_changes_between_members_as_percent_of_their_mean_size": 9.0}}}, {"quantity": "F 1s binding energy from the clean face's vacuum level, in eV", "methods_and_checks": ["Plane-wave PAW DFT in VASP 6.6.1, as the difference of total energies with and without a core hole, corrected on a surface for the hole's periodic images. Each functional takes the same structure, which r²SCAN+rVV10 in our DFT code relaxed, mostly from a learned potential's proposal. Each element's binding energies are tied to one measured line, so the functionals' agreement on their size shows little, and it's their changes between members that test them. The runs have a frozen core, and on our test molecules r²SCAN's 2p shifts of Al, Si, P and S were on average 6 to 7% larger than all-electron PySCF's, by up to 0.6 eV, and some metals' were off by as large a share or more. A small shift whose initial- and final-state parts nearly cancel can be off by a larger one. A member with unlike atoms of an element gives the sort that its note names. Unless the quantity names an element, that atom can be of another element from one member to the next, as the one that binds comes first. Outside metals each face has its own zero, its vacuum level, so a change of binding energy between faces includes that of their potentials, and spectra wouldn't show it as it stands. Members can differ in their site and coverage, and their own records have the known errors."], "members": [{"member": "bare monoclinic ZrO₂(-111)", "note": "1s of F in WF6, bonded to W, and to Zr of the surface; its sort is unchecked against measurements", "r²SCAN": 690.9, "HSE06": 690.94, "PBEsol": 690.86}, {"member": "hydroxylated monoclinic ZrO₂(-111), with 4.5 bridging OH per nm²", "note": "1s of F in WF6, bonded to W, and to Zr of the surface; its sort is unchecked against measurements", "r²SCAN": 689.76, "HSE06": 689.76, "PBEsol": 689.76}], "agreement": {"margin": 0.1, "all methods": {"on_each_member's_sign": {"agree": 2, "disagree": 0}, "on_each_pair's_order": {"agree": 1, "disagree": 0}}, "HSE06 against r²SCAN": {"on_each_member's_sign": {"agree": 2, "disagree": 0}, "on_each_pair's_order": {"agree": 1, "disagree": 0}, "mean_difference": 0.02, "mean_absolute_difference_as_percent_of_the_mean_size": 0.0, "mean_absolute_difference_in_changes_between_members_as_percent_of_their_mean_size": 3.5}, "PBEsol against r²SCAN": {"on_each_member's_sign": {"agree": 2, "disagree": 0}, "on_each_pair's_order": {"agree": 1, "disagree": 0}, "mean_difference": -0.02, "mean_absolute_difference_as_percent_of_the_mean_size": 0.0, "mean_absolute_difference_in_changes_between_members_as_percent_of_their_mean_size": 3.5}}}, {"quantity": "shift from free WF6's F bonded to W, in eV", "methods_and_checks": ["Plane-wave PAW DFT in VASP 6.6.1, as the difference of total energies with and without a core hole, corrected on a surface for the hole's periodic images. Each functional takes the same structure, which r²SCAN+rVV10 in our DFT code relaxed, mostly from a learned potential's proposal. Each element's binding energies are tied to one measured line, so the functionals' agreement on their size shows little, and it's their changes between members that test them. The runs have a frozen core, and on our test molecules r²SCAN's 2p shifts of Al, Si, P and S were on average 6 to 7% larger than all-electron PySCF's, by up to 0.6 eV, and some metals' were off by as large a share or more. A small shift whose initial- and final-state parts nearly cancel can be off by a larger one. A member with unlike atoms of an element gives the sort that its note names. Unless the quantity names an element, that atom can be of another element from one member to the next, as the one that binds comes first. Outside metals each face has its own zero, its vacuum level, so a change of binding energy between faces includes that of their potentials, and spectra wouldn't show it as it stands. Members can differ in their site and coverage, and their own records have the known errors."], "members": [{"member": "bare monoclinic ZrO₂(-111)", "note": "1s of F in WF6, bonded to W, and to Zr of the surface; counted from free WF6's F bonded to W; its sort is unchecked against measurements", "r²SCAN": -2.49, "HSE06": -2.51, "PBEsol": -2.48}, {"member": "hydroxylated monoclinic ZrO₂(-111), with 4.5 bridging OH per nm²", "note": "1s of F in WF6, bonded to W, and to Zr of the surface; counted from free WF6's F bonded to W; its sort is unchecked against measurements", "r²SCAN": -3.64, "HSE06": -3.7, "PBEsol": -3.58}], "agreement": {"margin": 0.1, "all methods": {"on_each_member's_sign": {"agree": 2, "disagree": 0}, "on_each_pair's_order": {"agree": 1, "disagree": 0}}, "HSE06 against r²SCAN": {"on_each_member's_sign": {"agree": 2, "disagree": 0}, "on_each_pair's_order": {"agree": 1, "disagree": 0}, "mean_difference": -0.04, "mean_absolute_difference_as_percent_of_the_mean_size": 1.3, "mean_absolute_difference_in_changes_between_members_as_percent_of_their_mean_size": 3.5}, "PBEsol against r²SCAN": {"on_each_member's_sign": {"agree": 2, "disagree": 0}, "on_each_pair's_order": {"agree": 1, "disagree": 0}, "mean_difference": 0.035, "mean_absolute_difference_as_percent_of_the_mean_size": 1.1, "mean_absolute_difference_in_changes_between_members_as_percent_of_their_mean_size": 4.3}}}, {"quantity": "shift from the substrate's own line, of a surface atom that the species has changed, in eV", "methods_and_checks": ["Plane-wave PAW DFT in VASP 6.6.1, as the difference of total energies with and without a core hole, corrected on a surface for the hole's periodic images. Each functional takes the same structure, which r²SCAN+rVV10 in our DFT code relaxed, mostly from a learned potential's proposal. Each element's binding energies are tied to one measured line, so the functionals' agreement on their size shows little, and it's their changes between members that test them. The runs have a frozen core, and on our test molecules r²SCAN's 2p shifts of Al, Si, P and S were on average 6 to 7% larger than all-electron PySCF's, by up to 0.6 eV, and some metals' were off by as large a share or more. A small shift whose initial- and final-state parts nearly cancel can be off by a larger one. A member with unlike atoms of an element gives the sort that its note names. Unless the quantity names an element, that atom can be of another element from one member to the next, as the one that binds comes first. Outside metals each face has its own zero, its vacuum level, so a change of binding energy between faces includes that of their potentials, and spectra wouldn't show it as it stands. Members can differ in their site and coverage, and their own records have the known errors."], "members": [{"member": "bare monoclinic ZrO₂(-111)", "note": "3d5/2 of surface Zr bonded to 6 O, and to F of the species; its sort is unchecked against measurements", "r²SCAN": 0.22, "HSE06": 0.25, "PBEsol": 0.2}, {"member": "hydroxylated monoclinic ZrO₂(-111), with 4.5 bridging OH per nm²", "note": "3d5/2 of surface Zr bonded to 6 O, and to F of the species; its sort is unchecked against measurements", "r²SCAN": 0.21, "HSE06": 0.23, "PBEsol": 0.2}], "agreement": {"margin": 0.1, "all methods": {"on_each_member's_sign": {"agree": 2, "disagree": 0}, "on_each_pair's_order": {"agree": 0, "disagree": 0, "too_close_to_tell": 1}}, "HSE06 against r²SCAN": {"on_each_member's_sign": {"agree": 2, "disagree": 0}, "on_each_pair's_order": {"agree": 0, "disagree": 0, "too_close_to_tell": 1}, "mean_difference": 0.025, "mean_absolute_difference_as_percent_of_the_mean_size": 11.6, "mean_absolute_difference_in_changes_between_members_as_percent_of_their_mean_size": null}, "PBEsol against r²SCAN": {"on_each_member's_sign": {"agree": 2, "disagree": 0}, "on_each_pair's_order": {"agree": 0, "disagree": 0, "too_close_to_tell": 1}, "mean_difference": -0.015, "mean_absolute_difference_as_percent_of_the_mean_size": 7.0, "mean_absolute_difference_in_changes_between_members_as_percent_of_their_mean_size": null}}}]}